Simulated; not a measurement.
{"material": "Cd(0001) on B-ended VB₂(0001) (aluminium diboride structure)", "family": "metal films on borides", "design": {"metal": "Cd(0001)", "substrate": "VB2(0001):B"}, "interface": "Cd(0001) on B-ended VB₂(0001) (aluminium diboride structure)", "metal_structure": "hcp", "model": "A clean film on a clean face, at 0 K. It is strained to a common cell with at least six of its atoms to a layer, and never to a smaller one or a multiple of that, even where the two lattices match, so it usually meets the face at many different sites. The work of adhesion is the work to part them, or twice the metal's surface energy if that is less. The contact angle follows from it by the Young–Dupré equation.", "method": "r²SCAN+rVV10 with PAW at 450 eV, in the DFT code. The learned potential PET-MAD searched for the face's reconstruction and the film's placing, and DFT relaxed the lowest that it found, with the ceramic's lower half held and the film's outer layers rigid. There is no dipole correction. Each material's crystal and surface energy, and an insulator's band edges, were calculated once beforehand, and aren't among this design's timed runs.", "check_against_measurements": {"summary": "The work of adhesion was compared with published wetting, mostly read at second hand (Samsonov 1973, Passerone 2006 and 2007, and others). Nearly all is of liquid drops, whose works were divided by 0.78, the median ratio of the liquids' measured tensions to the calculated surface energies. On 18 pairs, changes were 1.21 J/m² off, against 1.36 for predicting none. All 18 were calculated to wet fully, though 13 were measured at over 90°, perhaps on oxidised faces. Each value is then twice the metal's surface energy, whatever the substrate. With one disputed pair, Cu on TiB₂, the method is no better than predicting no change. The height is unchecked. Those pairs are all on TiB₂, ZrB₂ and HfB₂, so the other borides are unchecked, as are films of Sb, Bi and compounds.", "properties": {"work of adhesion": {"bar": "missed, with an error in a change of 1.21 J/m² where at most 0.45 was allowed, and 55% of signs right where 80% were needed", "least_change_taken_as_resolved": "1.3 J/m²"}}}, "work_of_adhesion_J_per_m2": 0.92, "work_to_part_J_per_m2": 1.57, "work_to_part_before_sides_relax_J_per_m2": 1.61, "work_to_part_by_PET_MAD_J_per_m2": 0.92, "given_back_as_sides_relax_J_per_m2": {"film": 0.02, "ceramic": 0.01}, "contact_angle_degrees": 0, "metal_surface_energy_J_per_m2": 0.46, "ceramic_surface_energy_mean_of_both_faces_J_per_m2": 3.79, "first_layer_above_highest_ceramic_atom_angstrom": 2.45, "first_layer_to_nearest_ceramic_atom": {"Cd–B": {"least_angstrom": 2.51, "mean_angstrom": 2.59, "film_atoms": 7, "film_atoms_near_the_least": 7, "near_means_within_angstrom": 0.35}, "Cd–V": {"least_angstrom": 3.98, "mean_angstrom": 4.13, "film_atoms": 7, "film_atoms_near_the_least": 7, "near_means_within_angstrom": 0.35}}, "in_the_top_angstrom_of_a_cell_of_the_bare_face": "2 B", "area_angstrom2": 54.0, "film_principal_strains": [0.0049, 0.0049], "angle_as_laid_between_film_shortest_in_plane_bond_and_face_shortest_repeat_degrees": 21.8, "k_mesh": [4, 4, 1], "structure_relaxed_by_PET_MAD": {"cell_angstrom": [[-7.459, 2.584, 0.0], [-5.967, -5.167, 0.0], [0.0, 0.0, 29.171]], "elements": ["B", "B", "B", "B", "B", "B", "B", "B", "B", "B", "B", "B", "B", "B", "V", "V", "V", "V", "V", "V", "V", "B", "B", "B", "B", "B", "B", "B", "B", "B", "B", "B", "B", "B", "B", "V", "V", "V", "V", "V", "V", "V", "B", "B", "B", "B", "B", "B", "B", "B", "B", "B", "B", "B", "B", "B", "V", "V", "V", "V", "V", "V", "V", "Cd", "Cd", "Cd", "Cd", "Cd", "Cd", "Cd", "Cd", "Cd", "Cd", "Cd", "Cd", "Cd", "Cd", "Cd", "Cd", "Cd", "Cd", "Cd", "Cd", "Cd", "Cd", "Cd", "Cd", "Cd", "Cd", "Cd", "Cd"], "positions_angstrom": [[-4.473, 0.862, 12.901], [-8.95, -1.726, 12.906], [-7.456, -4.313, 12.885], [-5.968, -1.723, 12.898], [-11.939, -1.717, 12.884], [-2.984, -1.72, 12.894], [-7.453, 0.865, 12.886], [-8.952, -3.446, 12.892], [-7.452, -0.866, 12.892], [-5.964, -3.445, 12.906], [-4.473, -0.855, 12.887], [-10.443, -0.858, 12.896], [-1.491, -0.86, 12.9], [-5.969, 1.721, 12.885], [-10.447, -2.574, 11.357], [-8.943, -0.006, 11.352], [-7.467, -2.587, 11.364], [-5.97, -0.003, 11.369], [-4.469, -2.578, 11.366], [-2.981, 0.001, 11.368], [-7.455, 2.584, 11.369], [-4.476, 0.862, 9.867], [-8.95, -1.723, 9.865], [-7.458, -4.306, 9.862], [-5.966, -1.723, 9.866], [-11.935, -1.722, 9.862], [-2.983, -1.721, 9.865], [-7.458, 0.862, 9.863], [-8.951, -3.446, 9.864], [-7.457, -0.862, 9.863], [-5.967, -3.444, 9.867], [-4.475, -0.86, 9.862], [-10.442, -0.86, 9.864], [-1.491, -0.861, 9.865], [-5.966, 1.723, 9.864], [-10.442, -2.584, 8.37], [-8.95, -0.0, 8.37], [-7.459, -2.584, 8.37], [-5.967, 0.0, 8.37], [-4.475, -2.584, 8.37], [-2.983, 0.0, 8.37], [0.0, 0.0, 8.37], [-4.477, 0.862, 6.822], [-8.952, -1.722, 6.822], [-7.46, -4.306, 6.822], [-5.968, -1.722, 6.822], [-11.935, -1.722, 6.822], [-2.985, -1.722, 6.822], [-7.46, 0.862, 6.822], [-8.952, -3.444, 6.821], [-7.46, -0.861, 6.821], [-5.968, -3.444, 6.821], [-4.476, -0.861, 6.821], [-10.443, -0.861, 6.821], [-1.493, -0.861, 6.821], [-5.968, 1.723, 6.821], [-10.444, -2.583, 5.5], [-8.952, 0.001, 5.5], [-7.461, -2.583, 5.5], [-5.969, 0.001, 5.5], [-4.477, -2.583, 5.5], [-2.985, 0.001, 5.5], [-5.969, -5.167, 5.5], [-20.06, -1.369, 15.276], [-15.406, -5.066, 15.119], [-17.72, -3.223, 15.337], [-18.144, -6.209, 15.274], [-20.454, -4.3, 15.254], [-14.927, -2.115, 15.32], [-23.206, -5.467, 15.206], [-13.23, -2.361, 18.03], [-15.999, -3.465, 18.033], [-18.348, -1.614, 18.067], [-18.767, -4.579, 18.068], [-21.126, -2.725, 18.01], [-21.538, -5.669, 18.03], [-16.419, -6.419, 18.006], [-20.047, -1.372, 20.885], [-15.359, -5.063, 20.885], [-17.703, -3.217, 20.885], [-18.129, -6.17, 20.885], [-20.473, -4.324, 20.885], [-14.932, -2.11, 20.885], [-23.243, -5.432, 20.885], [-13.228, -2.356, 23.671], [-15.998, -3.463, 23.671], [-18.342, -1.618, 23.671], [-18.768, -4.571, 23.671], [-21.112, -2.725, 23.671], [-21.539, -5.678, 23.671], [-16.424, -6.416, 23.671]]}, "structure_relaxed_by_DFT": {"cell_angstrom": [[-7.459, 2.584, 0.0], [-5.967, -5.167, 0.0], [0.0, 0.0, 29.171]], "elements": ["B", "B", "B", "B", "B", "B", "B", "B", "B", "B", "B", "B", "B", "B", "V", "V", "V", "V", "V", "V", "V", "B", "B", "B", "B", "B", "B", "B", "B", "B", "B", "B", "B", "B", "B", "V", "V", "V", "V", "V", "V", "V", "B", "B", "B", "B", "B", "B", "B", "B", "B", "B", "B", "B", "B", "B", "V", "V", "V", "V", "V", "V", "V", "Cd", "Cd", "Cd", "Cd", "Cd", "Cd", "Cd", "Cd", "Cd", "Cd", "Cd", "Cd", "Cd", "Cd", "Cd", "Cd", "Cd", "Cd", "Cd", "Cd", "Cd", "Cd", "Cd", "Cd", "Cd", "Cd", "Cd", "Cd"], "positions_angstrom": [[-4.475, 0.86, 12.883], [-8.952, -1.727, 12.875], [-7.457, -4.312, 12.868], [-5.972, -1.724, 12.88], [-11.937, -1.715, 12.871], [-2.977, -1.723, 12.879], [-7.451, 0.863, 12.872], [-8.956, -3.445, 12.874], [-7.454, -0.869, 12.87], [-5.963, -3.445, 12.883], [-4.473, -0.858, 12.868], [-10.439, -0.856, 12.876], [-1.487, -0.859, 12.882], [-5.97, 1.72, 12.873], [-10.452, -2.576, 11.367], [-8.938, -0.005, 11.364], [-7.468, -2.595, 11.37], [-5.966, -0.005, 11.373], [-4.47, -2.575, 11.373], [-2.981, -0.001, 11.377], [-7.455, 2.586, 11.373], [-4.475, 0.861, 9.87], [-8.95, -1.723, 9.869], [-7.459, -4.307, 9.866], [-5.966, -1.723, 9.87], [-11.934, -1.721, 9.868], [-2.982, -1.722, 9.87], [-7.458, 0.86, 9.868], [-8.951, -3.446, 9.868], [-7.458, -0.863, 9.868], [-5.967, -3.445, 9.87], [-4.474, -0.861, 9.867], [-10.441, -0.86, 9.87], [-1.49, -0.862, 9.87], [-5.966, 1.723, 9.868], [-10.442, -2.584, 8.37], [-8.95, 0.0, 8.37], [-7.459, -2.584, 8.37], [-5.967, 0.0, 8.37], [-4.475, -2.584, 8.37], [-2.983, 0.0, 8.37], [0.0, 0.0, 8.37], [-4.477, 0.862, 6.822], [-8.952, -1.722, 6.822], [-7.46, -4.306, 6.822], [-5.968, -1.722, 6.822], [-11.935, -1.722, 6.822], [-2.985, -1.722, 6.822], [-7.46, 0.862, 6.822], [-8.952, -3.444, 6.821], [-7.46, -0.861, 6.821], [-5.968, -3.444, 6.821], [-4.476, -0.861, 6.821], [-10.443, -0.861, 6.821], [-1.493, -0.861, 6.821], [-5.968, 1.723, 6.821], [-10.444, -2.583, 5.5], [-8.952, 0.001, 5.5], [-7.461, -2.583, 5.5], [-5.969, 0.001, 5.5], [-4.477, -2.583, 5.5], [-2.985, 0.001, 5.5], [-5.969, -5.167, 5.5], [-20.076, -1.352, 15.33], [-15.482, -5.044, 15.299], [-17.75, -3.216, 15.361], [-18.175, -6.241, 15.339], [-20.465, -4.248, 15.323], [-14.936, -2.108, 15.355], [-23.164, -5.466, 15.309], [-13.242, -2.367, 18.047], [-16.013, -3.446, 18.063], [-18.35, -1.617, 18.061], [-18.753, -4.583, 18.053], [-21.134, -2.717, 18.045], [-21.518, -5.663, 18.048], [-16.424, -6.435, 18.058], [-20.049, -1.375, 20.779], [-15.361, -5.066, 20.779], [-17.705, -3.22, 20.779], [-18.132, -6.173, 20.779], [-20.476, -4.328, 20.779], [-14.935, -2.113, 20.779], [-23.246, -5.435, 20.779], [-13.23, -2.359, 23.565], [-16.0, -3.466, 23.565], [-18.345, -1.621, 23.565], [-18.771, -4.574, 23.565], [-21.115, -2.728, 23.565], [-21.541, -5.681, 23.565], [-16.427, -6.419, 23.565]]}, "work_of_adhesion_is_capped": "The calculated work to part is larger than the metal's own work of cohesion, so the work of adhesion is the latter. The work to part is the interface's, and a margin of under about 0.1 J/m² doesn't settle which would break first.", "run_times": ["search of a film's placings with PET-MAD (91 atoms): 29 s on 16 vCPUs (AMD EPYC).", "r²SCAN+rVV10 relaxation of a slab, 5 runs (28 to 91 atoms): 24 to 421 s each on 16 vCPUs (AMD EPYC, Intel Xeon)."]}